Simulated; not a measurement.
{"step": "CH2CH* → C2H2* + H*", "face": "tetragonal WSi₂(112)", "about": "Part of a network of reactions for the thermal atomic layer deposition of WSi2 on itself. The slab was cut from the crystal at rev-vdW-DF2's lattice (a = 3.226, c = 7.858 Å), and is 8.4 Å thick, with its lowest 57% of atoms held and Si outermost. In rev-vdW-DF2 it had the lowest surface energy of 19 endings of 9 low-index faces that aren't polar, each in its smallest cell, at chemical potentials midway between those of the film's equilibria with its two neighbouring solids. In rev-vdW-DF2's tests of this slab with Cl, CO and an adatom, a finer k-mesh than the energies' moved an energy of adsorption by up to 0.005 eV (0.3%), a wider cell (where the site was the same) by 0.04 eV (2.4%), and more held layers by 0.09 eV (5.5%), where the percentages are of those energies' mean size. Its outer atoms shift off their symmetric places, in patterns that lie within 0.02 eV a cell of one another. The film is taken to be this form of the crystal, though it may grow in another, or be amorphous.", "method": "Plane-wave PAW DFT in our DFT code. rev-vdW-DF2 made the structures and vibrations, from starts that learned potentials proposed, and r²SCAN+rVV10, optB88-vdW and RPBE are single points on those structures. optB88-vdW is close kin to rev-vdW-DF2, so their agreement shows little, and RPBE has no dispersion, so it binds large fragments too weakly. A star marks what is adsorbed. Each fragment is alone in its cell on a clean face, where a film that grows is crowded and rough. Energies are electronic, with no zero-point energy unless they say so. The slab is W24Si60, with its lowest 48 atoms held, in a cell of 1.24 nm² by 25 Å, with a dipole correction. Its k-mesh is 2×2 shifted for structures and 3×3 for energies, which are extrapolated from a Gaussian smearing of 0.2 eV. Each energy had a search for lower electronic states. rev-vdW-DF2's also tested for a magnet, and the other methods have spin only where it found one. Wavenumbers are with the slab held still, so by the reduced mass the stretch of a bond to one of its atoms is too low, by up to about half where that atom is much the lighter. Reactants and products are each at their lowest found, and apart, from runs that aren't among those timed here. Atoms count as bonded within 1.22 times the sum of their covalent radii plus 0.1 Å, and hollows of different stacking aren't told apart.", "search": "The learned potential PET-MAD began 18 scans and 40 guesses with the bonds half made, and refined the lowest, which it also tried at 24 other places. Another learned potential climbed from 32 copies of the lowest tops. DFT tried 2 of the lowest paths, and a lower one may exist. Moves between sites and conformers are taken to be faster than the step. One calculator jumped between all these structures, which is the likely cause of any warning on its trajectory's energy.", "known_errors": ["Against 15 barriers of small molecules on Ru, Rh, Ir and NiAl, derived from measurements (three are those of functionals that match molecular beams, one of them RPBE), the mean absolute error was 0.41 eV (46% of the mean size) in rev-vdW-DF2, 0.50 (55%) in r²SCAN+rVV10, 0.35 (39%) in optB88-vdW and 0.16 (18%) in RPBE. On average rev-vdW-DF2 put the 7 from the gas 0.56 eV (77%) too low, the 5 splittings on the surface 0.29 eV (31%) too low and the 3 recombinations 0.28 eV (22%) too high. In rev-vdW-DF2, 29 differences between them of over 0.2 eV (0.87 on average) were 58% off, and 86% had the right sign. So rev-vdW-DF2 missed our pass mark (0.2 eV and 25%, with differences under 50% off and 85% right in sign). RPBE met it. Trends between faces are barely tested. No measured case had a halogen, a precursor or a large ligand, or was on Mo or a silicide.", "A random 162 steps were searched again on PET-MAD alone, about three times as hard and from another seed. In rev-vdW-DF2 its top was over 0.1 eV lower (about 14% of a typical barrier) in 24, and that much higher in 11. Only 10 of the lower ones were converged saddles that lead to the products, and those were at most 0.5 eV lower.", "As a test of the program alone, VASP made r²SCAN+rVV10 single points on the same structures for 1099 steps of smaller fragments without spin. Its barriers differed from our DFT code's by a mean 0.004 eV (0.6% of their mean size), and by at most 0.03."], "outcome": "The top is a saddle that was converged on DFT's forces, with a negative curvature along its mode. DFT relaxations from its two sides gave the structures before and after it. Those could stop at 0.05 eV/Å, so either may be a shelf and no true minimum.", "top_above_the_reactants_eV": {"rev-vdW-DF2": 1.37, "r²SCAN+rVV10": 1.49, "optB88-vdW": 1.39, "RPBE": 1.51, "range": "0.14 eV, 10% of their mean size (0.12 eV without RPBE)"}, "reaction_energy_eV": {"rev-vdW-DF2": 0.01, "r²SCAN+rVV10": -0.13, "optB88-vdW": 0.04, "RPBE": 0.1, "range": "0.23 eV, of values near zero (0.17 eV without RPBE)", "signs": "differ"}, "rates": {"about": "By transition-state theory, at kT/h over the highest in free energy of the top and the two sides, with no tunnelling, diffusion or count of equivalent paths. Where two fragments meet, a constant is per site, and is to be multiplied by both coverages. The adsorbate's atoms vibrate harmonically on a rigid slab, with imaginary modes and those under 50 cm⁻¹ raised to that, which understates the entropy of what is loosely bound.", "°C": [200, 300, 400], "forward": {"rev-vdW-DF2_zero_point_change_to_the_top_eV": -0.07, "rev-vdW-DF2_prefactor_over_the_top_at_300_°C_per_s": "5.1e+12", "log10_rate_constant_per_s": {"rev-vdW-DF2": [-1.2, 1.3, 3.0], "r²SCAN+rVV10": [-2.4, 0.2, 2.1], "optB88-vdW": [-1.4, 1.1, 2.8], "RPBE": [-2.7, 0.0, 1.9], "range": [1.5, 1.3, 1.1], "range_without_RPBE": [1.2, 1.1, 0.9]}}, "backward": {"rev-vdW-DF2_zero_point_change_to_the_top_eV": 0.04, "rev-vdW-DF2_prefactor_over_the_top_at_300_°C_per_s": "5.8e+12", "log10_rate_constant_per_s": {"rev-vdW-DF2": [-2.1, 0.5, 2.3], "r²SCAN+rVV10": [-4.8, -1.8, 0.4], "optB88-vdW": [-2.0, 0.6, 2.4], "RPBE": [-2.7, 0.0, 1.9], "range": [2.8, 2.4, 2.0], "range_without_RPBE": [2.8, 2.4, 2.0]}}}, "in_rev-vdW-DF2": {"apart": {"CH2CH*": "C to 2 Si; C to 1 Si", "C2H2*": "C to 1 Si and 1 W (×2)", "H*": "H to 1 Si"}, "along_the_path": {"before": {"eV_against_the_top_on_the_structures_mesh": -1.25, "parting_C3–H5_Å": 1.1, "bonded": "C to 1 Si and 1 W; C to 1 Si"}, "top": {"eV_against_the_top_on_the_structures_mesh": 0.0, "parting_C3–H5_Å": 1.17, "bonded": "C to 1 Si and 1 W (×2)"}, "after": {"eV_against_the_top_on_the_structures_mesh": -0.55, "parting_C3–H5_Å": 2.33, "bonded": "C to 1 Si and 1 W (×2); H to 1 Si and 1 W"}}, "at_the_top": {"bonds_to_the_slab_Å": {"C1–Si(s)": [1.82], "C1–W(s)": [2.33], "C3–Si(s)": [1.94], "C3–W(s)": [2.53]}, "own_bonds_Å": {"C1–H2": 1.1, "C1–C3": 1.47, "C3–H4": 1.11, "C3–H5": 1.17}, "bader_charge_e": -1.59, "bader_charges_e": {"C1": -0.98, "H2": 0.03, "C3": -0.67, "H4": 0.06, "H5": -0.03}, "work_function_eV": {"clean": 4.63, "with_it": 4.44}, "d_band_centre_of_the_bonded_atoms_when_clean_eV": -0.31, "largest_move_of_a_slab_atom_Å": 0.67, "wavenumbers_cm-1": "396i 277 346 483 586 621 774 955 1033 1115 1207 1376 2173 2872 2942", "structure_Å": "C1 0.00 0.00 0.70; H2 -0.31 -0.90 1.26; C3 -0.50 1.28 1.23; H4 -0.57 1.36 2.34; H5 -1.64 1.31 0.99; W(s) -1.34 0.69 -1.07; Si(s) 1.41 -0.24 -0.42; Si(s) 0.08 2.75 0.11"}}, "run_times": ["a search for a fragment's poses with the learned potential PET-MAD (89 atoms): 178 s on 16 vCPUs (AMD EPYC).", "a search for a step's saddles with the learned potential PET-MAD (89 atoms): 767 s on 16 vCPUs (Intel Xeon).", "rev-vdW-DF2 search for a saddle and its ends in our DFT code, with the learned potential PET-MAD choosing the steps (89 atoms): 630 s on 16 vCPUs (Intel Xeon).", "rev-vdW-DF2 relaxation of a slab in our DFT code (84 atoms): 26 s on 16 vCPUs (AMD EPYC).", "rev-vdW-DF2 single point on a slab in our DFT code, with a search for lower electronic states, 3 runs (84 to 89 atoms): 16 to 798 s each on 16 vCPUs (AMD EPYC, Intel Xeon).", "r²SCAN+rVV10 single point on a slab in our DFT code, with a search for lower electronic states, 2 runs (84 to 89 atoms): 82 to 105 s each on 16 vCPUs (AMD EPYC).", "optB88-vdW single point on a slab in our DFT code, with a search for lower electronic states, 2 runs (84 to 89 atoms): 29 to 50 s each on 16 vCPUs (AMD EPYC, Intel Xeon).", "RPBE single point on a slab in our DFT code, with a search for lower electronic states, 2 runs (84 to 89 atoms): 19 to 134 s each on 16 vCPUs (AMD EPYC, Intel Xeon).", "searches for saddles and their ends with a learned potential, and not DFT (89 atoms): 20 s on one shared H100.", "rev-vdW-DF2 force constants of an adsorbate by finite differences in our DFT code (89 atoms): 313 s on 16 vCPUs (AMD EPYC)."]}